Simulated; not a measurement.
{"formula": "C19H12N2O2", "space_group": "C222_1", "property": "band gap", "method": {"name": "HSE06, without phonons or spin–orbit coupling, but for the values that name the coupling", "program": "dft", "known_error": ""}, "structure": {"cell": {"a": 3.772, "b": 22.708, "c": 15.586}, "sites": [["C", "4b", 0, 0.1672, 0.25], ["C", "8c", 0.0067, 0.3173, 0.35], ["C", "8c", 0.0451, 0.366, 0.2042], ["C", "8c", 0.0569, 0.3226, 0.0617], ["C", "8c", 0.1304, 0.2579, 0.325], ["C", "8c", 0.1323, 0.0751, 0.1844], ["C", "8c", 0.1387, 0.1361, 0.181], ["C", "8c", 0.1734, 0.4183, 0.1677], ["C", "8c", 0.1864, 0.3744, 0.0273], ["C", "8c", 0.2527, 0.0777, 0.581], ["H", "8c", 0.0109, 0.2849, 0.0208], ["H", "8c", 0.1441, 0.0371, 0.5555], ["H", "8c", 0.2258, 0.4559, 0.2086], ["H", "8c", 0.2433, 0.0495, 0.1318], ["H", "8c", 0.2435, 0.3767, 0.9592], ["H", "8c", 0.253, 0.1588, 0.1268], ["O", "8c", 0.1884, 0.2712, 0.8739], ["N", "4b", 0, 0.0443, 0.25], ["N", "4b", 0, 0.2306, 0.25]], "relaxed_in": "r²SCAN+rVV10", "starting_structure": "a measured one from the Crystallography Open Database"}, "values": {"band_gap_eV": 3.62, "gap_type": "direct", "valence_top_at": "Γ", "conduction_bottom_at": "Γ", "least_direct_gap_eV": 3.62, "band_gap_with_spin_orbit_eV": 3.62}, "ground_state": {"method": "r²SCAN+rVV10", "program": "dft", "energy_above_hull_meV_per_atom": 230, "band_gap_eV": 2.89, "magnetic_order": "none"}, "notes_on_the_results": {"notes": ["Spin–orbit coupling doesn't change the gap in r²SCAN on this structure, and so is taken not to change HSE06's."]}, "run_times": {"this_property": ["HSE06 single point with band energies (70 atoms, 20 k-points, bands at 4 k-points): 66 s on 32 vCPUs (Intel Xeon).", "r²SCAN single point, 2 runs (70 atoms): 7 s (20 k-points) and 17 s (80 k-points) on 16 vCPUs (AMD EPYC).", "r²SCAN single point with band energies, 2 runs (70 atoms, 20 k-points): 10 s (bands at 5 k-points) and 37 s (bands at 66 k-points) on 16 vCPUs (AMD EPYC).", "r²SCAN+SOC single point with band energies (70 atoms, 20 k-points, with a search for the band edges over many further k-points): 3.8 min on 16 vCPUs (Intel Xeon).", "Together these used 1.9 vCPU-hours.", "Of these, the runs added for a study of the band edges with spin–orbit coupling (methods run: r²SCAN, r²SCAN+SOC) used 79 vCPU-minutes.", "A calculation may also rest on runs that weren't added for it."]}}